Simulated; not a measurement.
{"formula": "SrNiAuSn2", "space_group": "P4/nmm", "property": "electric field gradients and quadrupole couplings", "method": {"name": "r²SCAN", "program": "our DFT code", "known_error": "These runs use's own PAW data, which differ from the ground state's."}, "notes": ["The gradients are for atoms at rest. Vzz is the tensor's principal value of largest size. A coupling is the size of eQVzz/h, for the isotope's tabulated quadrupole moment Q (Stone, IAEA, INDC(NDS)-0833, 2021). A site's number counts its element's sites in the structure's order.", "Spin–orbit coupling is left out, which can move the gradients at and beside Au and Sn. In our tests it moved some heavy elements' by next to nothing, and Bi's in Bi₂Se₃ by over half."], "caution": "Some of these results are doubtful; see the notes after them.", "structure": {"origin_choice": 2, "cell": {"a": 4.633, "c": 10.482}, "sites": [["Sr", "2c", 0.25, 0.25, 0.2472], ["Ni", "2c", 0.25, 0.25, 0.6106], ["Au", "2a", 0.75, 0.25, 0], ["Sn", "2b", 0.75, 0.25, 0.5], ["Sn", "2c", 0.25, 0.25, 0.8496]], "relaxed_in": "r²SCAN", "starting_structure": "a guess, made by putting other elements into a known structure and scaling its cell"}, "values": {"sites": {"Sr": {"Vzz_1e21_V_per_m2": 0.74, "asymmetry": 0.0, "isotope": "87Sr", "quadrupole_coupling_size_MHz": 5.48, "highest_NQR_line_MHz": 0.913}, "Ni": {"Vzz_1e21_V_per_m2": -1.9, "asymmetry": 0.0, "isotope": "61Ni", "quadrupole_coupling_size_MHz": 7.46, "highest_NQR_line_MHz": 3.73}, "Au": {"Vzz_1e21_V_per_m2": -5.63, "asymmetry": 0.0, "Vzz_axis": "along c", "isotope": "197Au", "quadrupole_coupling_size_MHz": 74.5, "highest_NQR_line_MHz": 37.2}, "Sn1": {"Vzz_1e21_V_per_m2": -7.36, "asymmetry": 0.0}, "Sn2": {"Vzz_1e21_V_per_m2": -2.14, "asymmetry": 0.0}}}, "ground_state": {"method": "r²SCAN", "program": "our DFT code", "energy_above_hull_meV_per_atom": 58, "magnetic_order": "none"}, "notes_on_the_results": {"notes": ["By Löwdin's projections in our DFT code, Au's d orbitals hold 9.66 electrons, and dxy + dx²−y² − (dxz + dyz)/2 − dz² is +0.03, with z along the axis of Vzz. These counts move charge from anions to cations, so they compare only between sites with like neighbours, and to about 0.03 electron. A positive imbalance makes Vzz more positive, but uneven p orbitals, which aren't counted, often outweigh it.", "The gradient at Au is less sure than the known error says. Those of linear gold(I) were 11 to 38% too small, and those of square-planar gold(III) up to 1.9 mm/s off, most of all where the measured one is near zero.", "The gradient at Ni is less sure than the known error says. In our repeats of gradients over 0.3 × 10²¹ V/m² that passed our other checks, our DFT code's and VASP's sizes differed by over a quarter at 17 of 48 sites of Ni, against 4% of the sites of most other elements.", "At Sr, Ni, Sn1 and Sn2, a coarser mesh of k-points may change the gradient by up to a quarter, or by 0.04 × 10²¹ V/m² where it is small."]}, "run_times": {"this_property": ["Our DFT code, r²SCAN single point with electric field gradients (10 atoms, 1,800 k-points): 2.6 min on 4 vCPUs (Intel Xeon).", "Our DFT code, r²SCAN single point with electric field gradients on a coarser k-mesh as a check (10 atoms, 784 k-points): 2.4 min on 4 vCPUs (Intel Xeon).", "Our DFT code, r²SCAN single point (10 atoms, 384 k-points): 32 s on 4 vCPUs (AMD EPYC).", "Together these used 22 vCPU-minutes."]}}